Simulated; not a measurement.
{"formula": "Mg11Pt4In9", "space_group": "Cmmm", "property": "electric field gradients and quadrupole couplings", "method": {"name": "r²SCAN", "program": "dft", "known_error": "These runs use's own PAW data, which differ from the ground state's."}, "notes": ["The gradients are for atoms at rest. Vzz is the tensor's principal value of largest size. A coupling is the size of eQVzz/h, for the isotope's tabulated quadrupole moment Q (Stone, IAEA, INDC(NDS)-0833, 2021). A site's number counts its element's sites in the structure's order.", "Spin–orbit coupling is left out, which can move the gradients at and beside Pt and In. In our tests it moved some heavy elements' by next to nothing, and Bi's in Bi₂Se₃ by over half.", "We haven't compared a gradient at Pt with measurement, so the known error doesn't cover it."], "caution": "Some of these results are doubtful; see the notes after them.", "values": {"sites": {"Mg1": {"Vzz_1e21_V_per_m2": -0.34, "asymmetry": 0.4, "isotope": "25Mg", "quadrupole_coupling_size_MHz": 1.64, "highest_NQR_line_MHz": 0.477}, "Mg2": {"Vzz_1e21_V_per_m2": 2.3, "asymmetry": 0.36, "isotope": "25Mg", "quadrupole_coupling_size_MHz": 11.1, "highest_NQR_line_MHz": 3.24}, "Mg3": {"Vzz_1e21_V_per_m2": 0.4, "asymmetry": 0.28, "isotope": "25Mg", "quadrupole_coupling_size_MHz": 1.94, "highest_NQR_line_MHz": 0.574}, "Mg4": {"Vzz_1e21_V_per_m2": 2.27, "asymmetry": 0.41, "isotope": "25Mg", "quadrupole_coupling_size_MHz": 10.9, "highest_NQR_line_MHz": 3.17}, "Mg5": {"Vzz_1e21_V_per_m2": 1.18, "asymmetry": 0.61, "isotope": "25Mg", "quadrupole_coupling_size_MHz": 5.67, "highest_NQR_line_MHz": 1.6}, "Pt": {"Vzz_1e21_V_per_m2": 8.02, "asymmetry": 0.54, "Vzz_axis": "along c"}, "In1": {"Vzz_1e21_V_per_m2": 16.1, "asymmetry": 0.03, "isotope": "115In", "quadrupole_coupling_size_MHz": 301, "highest_NQR_line_MHz": 50.1}, "In2": {"Vzz_1e21_V_per_m2": 6.85, "asymmetry": 0.93, "isotope": "115In", "quadrupole_coupling_size_MHz": 128, "highest_NQR_line_MHz": 19.7}, "In3": {"Vzz_1e21_V_per_m2": -8.09, "asymmetry": 0.53, "isotope": "115In", "quadrupole_coupling_size_MHz": 151, "highest_NQR_line_MHz": 24.6}}}, "structure": {"cell": {"a": 13.75, "b": 20.485, "c": 3.489}, "sites": [["Mg", "2a", 0, 0, 0], ["Mg", "4g", 0.3134, 0, 0], ["Mg", "4i", 0, 0.1574, 0], ["Mg", "4i", 0, 0.3741, 0], ["Mg", "8p", 0.2461, 0.1709, 0], ["Pt", "8q", 0.1497, 0.3996, 0.5], ["In", "2c", 0.5, 0, 0.5], ["In", "8q", 0.1091, 0.2609, 0.5], ["In", "8q", 0.1457, 0.0742, 0.5]], "relaxed_in": "r²SCAN", "starting_structure": "a calculated one from the Alexandria database"}, "ground_state": {"method": "r²SCAN", "program": "dft", "energy_above_hull_meV_per_atom": 48, "magnetic_order": "none"}, "notes_on_the_results": {"notes": ["At Pt, a coarser mesh of k-points changes the gradient by 6%.", "By Löwdin's projections in the DFT code, Pt's d orbitals hold 9.40 electrons, and dxy + dx²−y² − (dxz + dyz)/2 − dz² is −0.06, with z along the axis of Vzz. These counts move charge from anions to cations, so they compare only between sites with like neighbours, and to about 0.03 electron. A positive imbalance makes Vzz more positive, but uneven p orbitals, which aren't counted, often outweigh it.", "The gradient at Pt is what is left of large parts that cancel.", "At Mg1, Mg2, Mg3, Mg4, Mg5, In1, In2 and In3, a coarser mesh of k-points may change the gradient by up to a quarter, or by 0.04 × 10²¹ V/m² where it is small.", "Where the asymmetry is near 1, Vzz's sign and axis say little."]}, "run_times": {"this_property": ["r²SCAN single point with electric field gradients (24 atoms, 432 k-points): 35 s on 16 vCPUs (Intel Xeon).", "r²SCAN single point with electric field gradients on a coarser k-mesh as a check (24 atoms, 192 k-points): 6.8 min on 4 vCPUs (Intel Xeon).", "r²SCAN single point (24 atoms, 192 k-points): 33 s on 16 vCPUs (AMD EPYC).", "Together these used 45 vCPU-minutes."]}}